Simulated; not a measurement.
{"material": "amorphous Hf₆₃Y₃₇ oxide", "family": "amorphous high-κ oxides", "design": {"base": "Y", "second": "Hf", "second_percent": 63, "third": null, "third_percent": 0, "fourth": null, "fourth_percent": 0, "nitrogen": 0}, "nominal_atomic_percent": {"Hf": 22.38, "O": 64.48, "Y": 13.14}, "method": "One cell of this glass, which learned potentials quenched from the melt and DFT then relaxed. One cell's values scatter about the glass's. Springs kept the hot anions from pairing. So fast a quench leaves more disorder than a real glass has, and the composition may really crystallise or unmix. VASP then calculated the cells in r²SCAN+rVV10 at one k-point, without spin. A cell counts as relaxed if no force is over 0.15 eV/Å. A learned potential proposes how the ions follow a strain or a field, and directions in which it slides are pinned. That can leave one cell's modulus a fifth too high. The moduli are Voigt's averages, an upper bound. Neighbours are counted within 1.32 times the cation's usual distance to its three nearest anions, and their means are over the cations. The mean bond length averages each kind of bond's median. The formation energy is from the elements' crystals and molecules, whose runs had their own cutoff and k-meshes, with no correction. The electrons' responses are plain r²SCAN's. The spectrum is of independent electrons on a finer mesh, with the empty bands raised by HSE06's shift. Tauc's line is fitted where α is 30,000 to 200,000 per cm, and no gap is given where it ends well below the cells' lowest transitions. The index is at 633 nm, from ε∞ in a finite field, with that spectrum's dispersion.", "check_against_measurements": {"summary": "Against measurements on dense films and bulk glasses of oxides and oxynitrides, this method's mean error, and its root-mean-square error in a change, were: density 1% low and 5% (45 cases); Young's modulus 18% low and 21% (29 cases); index 1% high and 3% (34 cases); dielectric constant κ 3% low and 37% (76 cases); Tauc gap 13% low and 23% (31 cases, and 1 with no value). Over amorphous materials of all sorts, they were 1% high and 2% for 50 bond lengths, and 1% high and 13% for 53 coordination numbers. No formation energy or thermal conductivity was compared.", "properties": {"density": {"bar": "met", "least_change_taken_as_resolved": "12%"}, "Young's modulus": {"bar": "missed, with an error in a change of 21% (23% among films), against a bar of 11% and 64% for predicting no change", "least_change_taken_as_resolved": "26%"}, "refractive index": {"bar": "missed, with an error in a change of 4.1% among films, against a bar of 3.5% and 19% for predicting no change", "least_change_taken_as_resolved": "7%"}, "dielectric constant κ": {"bar": "missed, with an error in a change of 37% (45% among films), against a bar of 15% and 90% for predicting no change", "least_change_taken_as_resolved": "57%"}, "Tauc gap": {"bar": "missed, with an error in a change of 23%, against a bar of 9% and 39% for predicting no change", "least_change_taken_as_resolved": "26%"}, "mean bond length": {"bar": "missed, with an error in a change of 2.7% among films, against a bar of 2% and 22% for predicting no change", "least_change_taken_as_resolved": "4%"}, "mean coordination number": {"bar": "missed, with an error in a change of 13% (15% among films), against a bar of 10% and 69% for predicting no change", "least_change_taken_as_resolved": "17%"}}}, "atoms_in_the_cell": {"Hf": 23, "O": 67, "Y": 14}, "density_g_per_cm3": 7.625, "youngs_modulus_gpa": 100.361, "mean_coordination": 6.27, "mean_bond_length_angstrom": 2.174, "formation_energy_ev_per_atom": -3.76, "bulk_modulus_gpa": 98.072, "shear_modulus_gpa": 37.746, "failures": [], "structure_from_the_learned_potential": {"cubic_cell_side_angstrom": 11.223, "positions_angstrom": {"Hf": [[11.119, 2.416, 1.268], [5.336, 7.049, 8.037], [9.259, 3.643, 4.389], [1.099, 0.184, 7.894], [8.466, 8.441, 1.633], [7.301, 9.064, 9.451], [6.476, 1.491, 8.768], [2.907, 3.444, 2.796], [2.819, 4.97, 8.06], [2.496, 1.883, 10.406], [8.979, 1.43, 6.614], [8.998, 6.819, 5.012], [1.062, 6.099, 5.123], [4.248, 7.435, 0.065], [3.157, 6.932, 2.993], [5.866, 1.483, 3.979], [6.822, 9.872, 6.174], [3.54, 1.675, 6.959], [0.462, 1.011, 4.581], [5.717, 9.357, 3.16], [5.912, 0.426, 0.762], [8.285, 3.017, 10.602], [10.571, 5.737, 2.174]], "O": [[4.932, 6.17, 3.444], [5.583, 6.09, 0.582], [9.408, 1.841, 0.454], [9.315, 6.443, 6.967], [3.68, 6.443, 6.934], [3.951, 0.332, 0.105], [0.806, 9.707, 6.953], [7.881, 2.089, 4.556], [7.269, 6.986, 8.972], [9.653, 7.394, 3.097], [3.857, 3.649, 6.814], [10.639, 1.237, 7.721], [8.945, 3.458, 6.636], [3.235, 3.765, 9.748], [1.871, 2.135, 8.365], [1.825, 0.992, 6.081], [1.103, 5.29, 9.07], [9.344, 4.458, 9.506], [7.878, 5.216, 4.342], [2.14, 1.805, 3.426], [1.258, 4.825, 6.644], [10.532, 5.303, 4.439], [6.466, 3.629, 8.911], [8.271, 9.688, 7.821], [0.029, 6.358, 0.367], [3.199, 10.755, 7.537], [6.213, 5.894, 6.692], [8.746, 6.4, 1.092], [1.676, 11.055, 9.795], [2.412, 7.757, 4.733], [9.682, 3.858, 2.396], [10.793, 2.659, 5.214], [0.646, 2.994, 10.551], [4.251, 6.094, 9.487], [7.081, 0.626, 6.918], [2.94, 6.241, 1.117], [8.435, 1.842, 8.84], [1.558, 10.457, 4.031], [1.352, 9.335, 1.513], [6.949, 10.764, 4.251], [2.877, 8.49, 10.157], [9.858, 0.125, 5.204], [6.999, 10.077, 1.515], [4.795, 0.044, 2.694], [9.708, 9.823, 2.288], [8.635, 8.665, 10.853], [8.109, 8.535, 5.484], [0.978, 6.719, 2.984], [5.645, 9.031, 7.71], [1.003, 4.097, 1.912], [2.661, 5.07, 4.1], [1.467, 1.214, 0.854], [6.4, 10.917, 9.873], [6.387, 1.996, 10.803], [4.174, 8.528, 2.007], [10.709, 1.209, 2.817], [4.815, 3.227, 3.739], [10.748, 8.161, 9.239], [5.485, 8.597, 10.266], [6.855, 1.498, 2.174], [6.969, 7.823, 2.809], [5.062, 9.195, 5.052], [4.692, 0.948, 5.525], [4.42, 1.383, 8.785], [10.969, 7.692, 5.355], [3.525, 3.175, 0.912], [7.247, 4.136, 0.607]], "Y": [[4.089, 10.259, 9.432], [9.566, 6.606, 10.195], [11.163, 3.535, 8.222], [10.151, 8.618, 7.231], [6.879, 5.591, 2.21], [4.74, 5.047, 5.284], [0.928, 9.065, 10.656], [0.208, 8.836, 3.329], [5.241, 4.18, 10.735], [2.595, 11.061, 2.056], [2.849, 9.707, 5.672], [7.864, 4.97, 7.771], [8.681, 0.38, 2.974], [1.691, 4.936, 11.11]]}}, "structure_relaxed_by_dft": {"cubic_cell_side_angstrom": 11.183, "positions_angstrom": {"Hf": [[11.079, 2.406, 1.261], [5.318, 7.054, 8.024], [9.22, 3.617, 4.376], [1.1, 0.162, 7.883], [8.444, 8.408, 1.629], [7.294, 9.061, 9.413], [6.443, 1.496, 8.724], [2.903, 3.44, 2.79], [2.814, 4.976, 8.027], [2.501, 1.866, 10.377], [8.967, 1.421, 6.593], [8.953, 6.791, 4.99], [1.062, 6.069, 5.107], [4.241, 7.417, 0.073], [3.136, 6.917, 2.977], [5.857, 1.465, 3.973], [6.796, 9.867, 6.146], [3.516, 1.679, 6.94], [0.449, 0.979, 4.585], [5.711, 9.318, 3.148], [5.891, 0.421, 0.75], [8.269, 2.977, 10.582], [10.537, 5.713, 2.156]], "O": [[4.914, 6.154, 3.419], [5.576, 6.067, 0.579], [9.352, 1.771, 0.497], [9.288, 6.423, 6.943], [3.665, 6.456, 6.905], [3.933, 0.329, 0.107], [0.818, 9.678, 6.876], [7.854, 2.065, 4.52], [7.26, 6.986, 8.938], [9.621, 7.357, 3.087], [3.851, 3.65, 6.786], [10.604, 1.215, 7.727], [8.864, 3.447, 6.608], [3.205, 3.764, 9.701], [1.866, 2.107, 8.343], [1.816, 1.0, 6.065], [1.087, 5.301, 9.034], [9.313, 4.429, 9.493], [7.829, 5.175, 4.349], [2.102, 1.823, 3.422], [1.254, 4.784, 6.621], [10.499, 5.258, 4.415], [6.425, 3.608, 8.857], [8.243, 9.729, 7.788], [0.049, 6.392, 0.357], [3.177, 10.73, 7.522], [6.197, 5.897, 6.677], [8.727, 6.374, 1.073], [1.688, 10.988, 9.78], [2.389, 7.744, 4.709], [9.624, 3.848, 2.365], [10.699, 2.598, 5.277], [0.622, 2.987, 10.513], [4.243, 6.071, 9.456], [7.026, 0.664, 6.866], [2.946, 6.198, 1.114], [8.406, 1.83, 8.816], [1.559, 10.429, 4.012], [1.376, 9.263, 1.522], [6.933, 10.725, 4.218], [2.862, 8.433, 10.109], [9.829, 0.069, 5.21], [6.991, 10.034, 1.504], [4.787, 0.039, 2.684], [9.698, 9.784, 2.279], [8.622, 8.652, 10.812], [8.088, 8.511, 5.485], [0.979, 6.68, 2.978], [5.629, 9.038, 7.689], [0.983, 4.099, 1.902], [2.654, 5.055, 4.091], [1.451, 1.196, 0.853], [6.379, 10.886, 9.856], [6.366, 1.994, 10.758], [4.163, 8.507, 1.988], [10.665, 1.234, 2.834], [4.802, 3.217, 3.718], [10.684, 8.177, 9.169], [5.477, 8.556, 10.213], [6.819, 1.505, 2.153], [6.962, 7.781, 2.825], [5.055, 9.157, 5.034], [4.653, 0.921, 5.501], [4.39, 1.381, 8.777], [10.919, 7.649, 5.327], [3.498, 3.137, 0.894], [7.222, 4.114, 0.595]], "Y": [[4.068, 10.211, 9.403], [9.538, 6.593, 10.132], [11.126, 3.513, 8.208], [10.1, 8.634, 7.157], [6.867, 5.545, 2.203], [4.756, 5.04, 5.261], [0.906, 8.98, 10.633], [0.22, 8.796, 3.341], [5.219, 4.163, 10.688], [2.592, 11.009, 2.047], [2.862, 9.689, 5.65], [7.834, 4.962, 7.753], [8.651, 0.393, 2.897], [1.688, 4.923, 11.064]]}}, "run_times": ["melt and quench on the learned potential PET-MAD-S 1.6 (with VASP's single points, to correct its pressure), 6 runs (96 to 104 atoms): 3,754 to 8,834 s each on 4 vCPUs (AMD EPYC, Intel Xeon).", "r²SCAN+rVV10 relaxation in VASP, 6 runs (96 to 104 atoms): 282 to 2,022 s each on 16 vCPUs (AMD EPYC, Intel Xeon).", "r²SCAN response to a field in VASP, 4 runs (96 to 104 atoms): 823 to 2,108 s each on 16 vCPUs (AMD EPYC, Intel Xeon).", "r²SCAN+rVV10 force constants in VASP, 4 runs (96 to 104 atoms): 548 to 1,080 s each on 16 vCPUs (AMD EPYC, Intel Xeon).", "r²SCAN+rVV10 elastic constants in VASP, 6 runs (96 to 104 atoms): 655 to 1,992 s each on 16 vCPUs (AMD EPYC, Intel Xeon).", "HSE06 levels in VASP, 4 runs (96 to 104 atoms): 265 to 337 s each on 16 vCPUs (AMD EPYC, Intel Xeon).", "r²SCAN optical spectrum in VASP, 4 runs (96 to 104 atoms): 811 to 2,467 s each on 16 vCPUs (AMD EPYC)."]}